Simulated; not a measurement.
{"formula": "Ni3Pt12Cu", "space_group": "P4/mmm", "property": "magnetic ground state among collinear orders", "method": {"name": "r²SCAN", "program": "dft", "known_error": "On metals of V to Ni other than oxides and halides in our tests, it told rightly whether a magnet has a net moment or is an antiferromagnet in 82 of 96, made strong magnets' net moments 14% too large on average, and gave moments to 13 of 22 that have no magnetic order. Its competing phases and elements may have used any of our builds. Put on one zero, their energies agreed within 0.13 meV per atom in nine of ten, but about one magnetic run in fifty ended in another state."}, "notes": ["The moments are spins alone, and a site's is that within a sphere whose radius is about 0.4 of its atom's shortest bond.", "A label such as Ni1 counts that element's sites, in the structure's order.", "The values with spin–orbit coupling rest on a further run, with no atom moved and the spins started along c. All the others leave it out.", "Plain r²SCAN's moments in the antiferromagnetic metals that we tested were about right where the measured ones are large, but 1 to 2 μB too high where those are about 2 μB or less. Plain r²SCAN also gives moments, small or large, to many metals that have no magnetic order."], "caution": "Some of these results are doubtful; see the notes after them.", "structure": {"cell": {"a": 3.857, "c": 15.4}, "sites": [["Ni", "1a", 0, 0, 0], ["Ni", "2g", 0, 0, 0.2494], ["Pt", "1c", 0.5, 0.5, 0], ["Pt", "1d", 0.5, 0.5, 0.5], ["Pt", "2h", 0.5, 0.5, 0.2496], ["Pt", "4i", 0, 0.5, 0.125], ["Pt", "4i", 0, 0.5, 0.374], ["Cu", "1b", 0, 0, 0.5]], "relaxed_in": "r²SCAN", "starting_structure": "a calculated one from the Alexandria database"}, "values": {"magnetic_order": "antiferromagnetic", "kind_of_order_is_decided_in_this_method": true, "net_moment_μB_per_formula_unit": 0.0, "site_moments_μB": {"Ni1": [1.06, -1.06], "Ni2": [1.08, -1.08]}, "with_spin_orbit": {"sizes_of_spin_moments_μB": {"Ni": 1.03}}, "without_it_on_the_same_k_points": {"sizes_of_spin_moments_μB": {"Ni": 1.07}}, "list_of_orders": [{"order": "the ground state's order (spins opposed in all of the Ni1–Ni2 pairs at 3.83 Å, all of the Ni1–Ni1 pairs at 3.85 Å and all of the Ni2–Ni2 pairs at 7.75 Å)", "energy_meV_per_magnetic_atom": -13.0}, {"order": "spins opposed in all of the Ni1–Ni2 pairs at 3.83 Å, all of the Ni1–Ni1 pairs at 3.85 Å and none of the Ni2–Ni2 pairs at 7.75 Å", "energy_meV_per_magnetic_atom": -12.1}, {"order": "parallel spins", "energy_meV_per_magnetic_atom": 0}]}, "ground_state": {"method": "r²SCAN", "program": "dft", "energy_above_hull_meV_per_atom": 12}, "notes_on_the_results": {"notes": ["By their coarse meshes of k-points, the list's energies can be several meV off.", "Spins are opposed in all of the Ni1–Ni2 pairs at 3.84 Å and in all of the Ni1–Ni1 pairs at 3.86 Å.", "This is the lowest state found from 14 collinear starts. The list's distances and energies, per Ni, are from rougher runs with fewer k-points, on the structure relaxed from parallel spins. With the two compared states relaxed and with the full k-points, this state lies 20 meV per Ni below parallel spins. The list leaves out further states, from +6.5 up."]}}